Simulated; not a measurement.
{"property": "core-level binding energies and their shifts (XPS)", "surface": "bare Ir(111)", "species": "What this step leaves on the surface.", "step": "Dissociative adsorption, on bare Ir(111): AlCl₃ monomer dissociates at its bond to Cl", "equation": "AlCl₃ → AlCl₂* + Cl*", "notation": "A star marks what is bound to the surface. AlCl₃ arrives as a monomer. Such compounds can form dimers or chains, and the energies leave out what it takes to part those.", "molecules": ["AlCl₃, aluminium trichloride"], "structure_from": "r²SCAN+rVV10 in our DFT code relaxed it, after a search with a learned potential. In that functional the step's energy is -2.26 eV, where a negative one is downhill. That doesn't show that the step occurs, and the product may have lower forms.", "series": ["Core levels after a step on several surfaces: AlCl₃ monomer dissociates at its bond to Cl, changing the surface", "Core levels after a step on bare Ir(111): MCl₃ dissociates at its bond to Cl, changing the central atom M", "Core levels after a step on bare Ir(111): AlL₃ dissociates at its bond to L, changing the ligand L"], "slab": "The slab was cut from the bulk crystal, with 4 atomic layers. The lowest 2 are held at the bulk's places. Here its cell has 64 Ir, Al and 3 Cl in all, on 1.02 nm², which makes 0.98 of the added species per nm².", "definition": "A binding energy is the energy that takes one electron out of that atom's core shell, with the other electrons relaxed and the nuclei held, as in the main line of an X-ray photoelectron spectrum (XPS). It counts from the Fermi level. For a shift from a gas, the clean face's work function is added. A shift is this line less the other, so that a positive one is a higher binding energy. Its initial-state part is the change in the depth of the shell's Kohn–Sham level without a hole, and its final-state part is the rest, which is negative where the hole is better screened. Satellites, multiplets and vibrations are left out.", "method": "Plane-wave PAW DFT in VASP 6.6.1, in r²SCAN, RPBE and PBEsol, all on that one structure, with a cutoff of 450 eV, real-space projectors, Gaussian smearing of 0.15 eV, a shifted 3×3 mesh, and the Coulomb kernel cut off across the vacuum. The PAW files are Ir, Al_GW and Cl_GW. Each energy is the difference of two self-consistent total energies, with and without the hole (ΔSCF). The hole is spherical and has no spin, and the rest of the core is frozen. The runs have no spin. The electron goes to the Fermi level. Our own classical correction, for a charge and its mirror image with the calculated dipole, takes out the repulsion of the hole's periodic images. Charges are Bader's, from critic2, and count the hole's own. They're only a rough guide to a shift, since a hole makes its atom's basin swell, and the border between two atoms of one element moves easily. So a species' gain of Bader electrons overstates what the hole draws from the slab, most of all where its atom is bonded to the surface. A bond here is a distance within about 0.4 Å of the sum of two covalent radii.", "scale": "The calculation gives only differences, so each functional is made to match one measured line of each element, which no shift depends on: Al 2p3/2 at 72.7 eV from the Fermi level in aluminium (as given by Preobrajenski et al., 2021); Cl 2p3/2 at 207.39 eV in HCl gas (as given by Beach, 1985); Ir 4f7/2 at 60.8 eV from the Fermi level in iridium (as given by the X-Ray Data Booklet).", "known_errors": "Our lab check was on faces of metals, clean and with atoms or small molecules. r²SCAN missed 19 measured shifts of the substrate's own top atoms by 0.07 eV on average, or 20% of their mean size (RPBE by 0.06 eV and PBEsol by 0.06 eV), and by 0.1 at most, and had the right sign in 15 of the 15 of 0.2 eV or more. It missed 34 binding energies by 0.20 eV on average, or 0.05% (RPBE by 0.26 eV and PBEsol by 0.27 eV), and by 0.7 at most. In a change of those from one species or surface to another it missed by 0.29 eV, or 23% of the changes' mean size. That met our own marks. It had no case like this one, with such a species on this sort of substrate, so these values' errors may be larger. The scale of Al is set in a metallic crystal, and carries over to other materials less well. On such scales r²SCAN's binding energies of gases were off from measurements by -0.1 to +0.1 eV for Sn, -1.2 to -0.3 eV for Ti, -1.1 to -0.3 eV for Cr, +0.3 to +0.4 eV for Fe and +0.2 to +0.9 eV for Co (at most 0.3%), and no other element was tested. A distance between such a line and another element's has that error too, and shifts between like compounds should be surer. On the molecules by which we chose the PAW files, r²SCAN's shifts differed on average from those of all-electron PySCF, whose whole core relaxes, by 0.15 eV for Al (6%; 6 molecules; 0.09 eV in the final-state part alone) and 0.09 eV for Cl (3%; 7 molecules; 0.03 eV in the final-state part alone). No all-electron calculation has tested the frozen core of Ir. In tests on Al, Cu or Ru, a line moved by 0.02 eV on average and 0.07 at most with the holes twice as far apart, at the same coverage (6 holes, in PBEsol); by 0.01 eV on average and 0.02 at most with a finer k-mesh (6 holes, in PBEsol); by 0.04 eV on average and 0.14 at most with a cutoff of 600 eV and exact projectors (6 holes, in r²SCAN). At the top of a tall species the holes' distance moved one by 0.11 eV. No thicker slab of a metal was tested. No shift of a surface species from a free molecule was checked against measurements, and such a one also has the error of the face's vacuum level. The lines are for this coverage, and include the field of the species in the other cells. In three PBEsol tests outside metals, a quarter of the coverage moved a line by 0.14 to 0.37 eV, or 14 to 27% of the species' change to the vacuum level. A line also depends on its structure: bonds 0.02 Å shorter moved one molecule's Hf 4f by 0.22 eV.", "substrate": {"about": "Its own lines are of a hole in a supercell of 64 atoms of the bulk crystal, at the slab's calculated lattice. The scales' crystals have lattices of their own, so even a pure metal's line can differ a little from the one that sets its scale.", "binding_energy_eV": {"Ir 4f7/2": {"r²SCAN": 60.81, "RPBE": 60.81, "PBEsol": 60.81}}, "clean_face's_work_function_eV": {"r²SCAN": 5.56, "RPBE": 5.35, "PBEsol": 5.64}, "work_function_with_the_species_in_r²SCAN_eV": 5.71}, "lines": [{"line": "Al 2p3/2", "atom": "Al1", "which_is": "Al in AlCl2, bonded to 2 Cl, and to 3 Ir of the surface", "atoms_like_it_with_itself": 1, "bond_lengths_ang": {"Cl": [2.09, 2.24], "surface Ir": [2.47, 2.48, 2.98]}, "height_over_the_clean_face's_outermost_heavy_atom_ang": 2.1, "binding_energy_eV": {"r²SCAN": 73.07, "RPBE": 73.06, "PBEsol": 73.02}, "shifts": [{"from": "free AlCl3's Al bonded to 3 Cl", "eV": {"r²SCAN": -4.01, "RPBE": -3.98, "PBEsol": -3.75}, "initial-state_part_in_r²SCAN_eV": -0.89, "final-state_part_in_r²SCAN_eV": -3.12}], "in_r²SCAN": {"bader_charge_without_and_with_the_hole_e": [2.2, 1.63], "species'_gain_of_bader_electrons_with_the_hole": 1.39, "correction_for_the_hole's_images_already_included_eV": -0.01}}, {"line": "Cl 2p3/2", "atom": "Cl2", "which_is": "Cl, bonded to 3 Ir of the surface", "atoms_like_it_with_itself": 1, "bond_lengths_ang": {"surface Ir": [2.44, 2.5, 2.51]}, "height_over_the_clean_face's_outermost_heavy_atom_ang": 1.9, "binding_energy_eV": {"r²SCAN": 198.74, "RPBE": 198.83, "PBEsol": 198.89}, "shifts": [{"from": "free AlCl3's Cl bonded to Al", "eV": {"r²SCAN": -2.13, "RPBE": -2.16, "PBEsol": -1.91}, "initial-state_part_in_r²SCAN_eV": 1.72, "final-state_part_in_r²SCAN_eV": -3.85}], "in_r²SCAN": {"bader_charge_without_and_with_the_hole_e": [-0.34, 0.02], "species'_gain_of_bader_electrons_with_the_hole": 0.67, "correction_for_the_hole's_images_already_included_eV": 0.0}}, {"line": "Cl 2p3/2", "atom": "Cl3", "which_is": "Cl in AlCl2, bonded to Al, and to Ir of the surface", "atoms_like_it_with_itself": 1, "bond_lengths_ang": {"Al": [2.24], "surface Ir": [2.49]}, "height_over_the_clean_face's_outermost_heavy_atom_ang": 2.6, "binding_energy_eV": {"r²SCAN": 198.44, "RPBE": 198.49, "PBEsol": 198.51}, "shifts": [{"from": "free AlCl3's Cl bonded to Al", "eV": {"r²SCAN": -2.43, "RPBE": -2.5, "PBEsol": -2.29}, "initial-state_part_in_r²SCAN_eV": 0.67, "final-state_part_in_r²SCAN_eV": -3.1}], "in_r²SCAN": {"bader_charge_without_and_with_the_hole_e": [-0.64, -0.07], "species'_gain_of_bader_electrons_with_the_hole": 0.56, "correction_for_the_hole's_images_already_included_eV": -0.02}}, {"line": "Cl 2p3/2", "atom": "Cl4", "which_is": "Cl in AlCl2, bonded to Al", "atoms_like_it_with_itself": 1, "bond_lengths_ang": {"Al": [2.09]}, "height_over_the_clean_face's_outermost_heavy_atom_ang": 3.8, "binding_energy_eV": {"r²SCAN": 198.3, "RPBE": 198.37, "PBEsol": 198.32}, "shifts": [{"from": "free AlCl3's Cl bonded to Al", "eV": {"r²SCAN": -2.57, "RPBE": -2.62, "PBEsol": -2.47}, "initial-state_part_in_r²SCAN_eV": -0.48, "final-state_part_in_r²SCAN_eV": -2.09}], "in_r²SCAN": {"bader_charge_without_and_with_the_hole_e": [-0.79, -0.04], "species'_gain_of_bader_electrons_with_the_hole": 0.55, "correction_for_the_hole's_images_already_included_eV": -0.16}}, {"line": "Ir 4f7/2", "atom": "Ir5", "which_is": "surface Ir bonded to 9 Ir, and to Cl and Al of the species", "atoms_like_it_with_itself": 1, "bond_lengths_ang": {"Ir": "2.71 to 2.79", "species Cl": [2.49], "species Al": [2.98]}, "height_over_the_clean_face's_outermost_heavy_atom_ang": 0.1, "binding_energy_eV": {"r²SCAN": 60.51, "RPBE": 60.51, "PBEsol": 60.53}, "shifts": [{"from": "the substrate's own line", "eV": {"r²SCAN": -0.29, "RPBE": -0.3, "PBEsol": -0.28}, "initial-state_part_in_r²SCAN_eV": -0.32, "final-state_part_in_r²SCAN_eV": 0.03}], "in_r²SCAN": {"bader_charge_without_and_with_the_hole_e": [0.05, -0.1], "correction_for_the_hole's_images_already_included_eV": 0.0}}, {"line": "Ir 4f7/2", "atom": "Ir6", "which_is": "surface Ir bonded to 9 Ir, and to Cl of the species", "atoms_like_it_with_itself": 3, "bond_lengths_ang": {"Ir": "2.63 to 2.81", "species Cl": [2.5]}, "height_over_the_clean_face's_outermost_heavy_atom_ang": 0.0, "binding_energy_eV": {"r²SCAN": 60.43, "RPBE": 60.43, "PBEsol": 60.45}, "shifts": [{"from": "the substrate's own line", "eV": {"r²SCAN": -0.38, "RPBE": -0.38, "PBEsol": -0.36}, "initial-state_part_in_r²SCAN_eV": -0.37, "final-state_part_in_r²SCAN_eV": -0.01}], "in_r²SCAN": {"bader_charge_without_and_with_the_hole_e": [0.05, -0.1], "range_of_the_like_atoms'_initial-state_shifts_from_this_one_eV": [0.0, 0.05], "correction_for_the_hole's_images_already_included_eV": 0.0}}, {"line": "Ir 4f7/2", "atom": "Ir7", "which_is": "surface Ir bonded to 9 Ir, and to Al of the species", "atoms_like_it_with_itself": 2, "bond_lengths_ang": {"Ir": "2.64 to 2.81", "species Al": [2.47]}, "height_over_the_clean_face's_outermost_heavy_atom_ang": 0.0, "binding_energy_eV": {"r²SCAN": 60.3, "RPBE": 60.31, "PBEsol": 60.31}, "shifts": [{"from": "the substrate's own line", "eV": {"r²SCAN": -0.51, "RPBE": -0.5, "PBEsol": -0.5}, "initial-state_part_in_r²SCAN_eV": -0.61, "final-state_part_in_r²SCAN_eV": 0.1}], "in_r²SCAN": {"bader_charge_without_and_with_the_hole_e": [-0.52, -0.62], "correction_for_the_hole's_images_already_included_eV": 0.0}}], "agreement_of_the_functionals": {"shifts_whose_sign_they_agree_on": 7, "shifts_whose_sign_they_disagree_on": 0, "their_mean_span": "0.13 eV, or 7% of the shifts' mean size"}, "clean_face's_top_atoms'_binding_energies_in_r²SCAN_eV": ["Ir bonded to 9 Ir, 0.0 Å deep: 60.34", "Ir bonded to 12 Ir, 2.2 Å deep: 60.96"], "structure": {"about": "In Å, with z along the outward normal. The atoms with lines are numbered, and the rest of the species and the slab's nearest atoms follow.", "cell_ang": [[10.844, 0.0, 0.0], [-5.422, 9.391, 0.0], [0.0, 0.0, 21.0]], "atoms": ["Al1 0.00 0.00 0.00", "Cl2 -1.91 -4.31 -0.16", "Cl3 -1.94 -1.00 0.50", "Cl4 1.00 0.56 1.75", "Ir5 -1.94 -1.10 -1.99", "Ir6 -0.51 -3.46 -2.05", "Ir7 -0.56 1.29 -2.03", "Ir -1.91 -5.86 -2.05", "Ir 0.85 -1.13 -2.03", "Ir -3.32 -3.45 -2.05", "Ir 0.77 -2.69 -4.22", "Ir 0.77 3.57 -2.08", "Ir -1.91 3.58 -2.07", "Ir 2.17 -3.46 -2.07", "Ir -0.56 -5.03 -4.25", "Ir -1.91 -2.67 -4.22", "Ir 0.80 2.01 -4.26", "Ir -3.26 -0.33 -4.23", "Ir -1.92 2.01 -4.26", "Ir -0.55 -0.33 -4.21", "Ir -3.28 1.25 -2.08", "Ir 0.83 -5.83 -2.08", "Ir 2.16 1.23 -2.06", "Ir -4.65 -1.11 -2.08"]}, "run_times": ["the ground state of a slab in VASP, in PBEsol and then RPBE and then r²SCAN (68 atoms): 2,556 s on 16 vCPUs (AMD EPYC).", "a core hole of a slab in VASP, in PBEsol and then RPBE and then r²SCAN, 7 runs (68 atoms): 1,565 to 2,977 s each on 16 vCPUs (AMD EPYC, Intel Xeon)."]}